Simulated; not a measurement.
{"formula": "Ti2PdPtCu2In2", "space_group": "P-4m2", "property": "Bader charges", "method": {"name": "r²SCAN, with Bader's analysis of the density", "program": "our DFT code", "known_error": "In our tests on over 100 crystals, our DFT code's and VASP's mean charges of an element differed by 0.01 e in the median, and by about 0.3 e at most, in perchlorates, where our DFT code's match a calculation with all the electrons."}, "notes": ["A Bader charge is not an oxidation state: in a salt it's usually smaller, and in an alloy it also counts how the atoms share the space.", "Our own script averages the atoms' charges, and gives any maximum of the density on a bond between two like atoms of a non-metal or metalloid to those atoms.", "Electrons between the atoms, as in an electride, count as an atom's unless the density has a maximum there.", "The values leave out spin–orbit coupling."], "structure": {"cell": {"a": 4.461, "c": 6.337}, "sites": [["Ti", "2g", 0, 0.5, 0.2555], ["Pd", "1a", 0, 0, 0], ["Pt", "1c", 0.5, 0.5, 0.5], ["Cu", "1b", 0.5, 0.5, 0], ["Cu", "1d", 0, 0, 0.5], ["In", "2g", 0, 0.5, 0.7559]], "relaxed_in": "r²SCAN", "starting_structure": "a calculated one from the Open Quantum Materials Database"}, "values": {"mean_charges_e": {"Ti": 1.44, "Pd": -1.18, "Pt": -1.62, "Cu": -0.37, "In": 0.32}, "mean_basin_volumes_Å3": {"Ti": 10.5, "Pd": 20.1, "Pt": 22.7, "Cu": 14.6, "In": 16.6}}, "ground_state": {"method": "r²SCAN", "program": "our DFT code", "energy_above_hull_meV_per_atom": 33, "magnetic_order": "none"}, "run_times": {"this_property": ["Our DFT code, r²SCAN single point with Bader charges (8 atoms, 720 k-points): 39 s on 4 vCPUs (AMD EPYC)."]}}